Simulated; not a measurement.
{"formula": "LaCuOSe", "space_group": "P4/nmm", "property": "relaxed structure and ground state", "method": {"name": "r²SCAN+rVV10", "program": "dft", "in_general": "The crystal is relaxed with density functional theory in a plane-wave PAW code, using r²SCAN+rVV10, with spin. That is r²SCAN, a meta-GGA functional, with the nonlocal rVV10 term for dispersion forces. DFT starts from a learned potential's guess (PET-MAD or PET-OMat) where that lies near the starting structure, and from the starting structure too where the guess goes far. A few collinear magnetic orders are tried wherever a moment survives, and the relaxation keeps the starting symmetry unless such an order lowers it. All this is at 0 K, for perfectly ordered crystals, without zero-point energy, spin–orbit coupling or a Hubbard U."}, "values": {"volume_Å3_per_atom": 17.84, "density_g_per_cm3": 6.92, "formation_energy_eV_per_atom": -2.25, "cohesive_energy_eV_per_atom": 5.73, "band_gap_eV": 1.81, "least_direct_gap_eV": 1.81, "magnetic_order": "none"}, "structure": {"origin_choice": 2, "cell": {"a": 4.043, "c": 8.735}, "sites": [["La", "2c", 0.25, 0.25, 0.3584], ["Cu", "2a", 0.75, 0.25, 0], ["O", "2b", 0.75, 0.25, 0.5], ["Se", "2c", 0.25, 0.25, 0.8323]], "relaxed_in": "r²SCAN+rVV10", "starting_structure": "a measured one from the Crystallography Open Database", "before_relaxation": {"space_group": "P4/nmm", "origin_choice": 2, "cell": {"a": 4.067, "c": 8.798}, "sites": [["La", "2c", 0.25, 0.25, 0.3602], ["Cu", "2a", 0.75, 0.25, 0], ["O", "2b", 0.75, 0.25, 0.5], ["Se", "2c", 0.25, 0.25, 0.8302]]}}, "measured": ["Measured at an unlisted temperature: a = 4.067 Å and c = 8.798 Å (Ueda and Hosono, Thin Solid Films 411, 115, 2002; COD 1532344). The relaxed volume is 1.9% smaller. In the measured cell, the relaxed fractional coordinates put every atom within 0.02 Å of its measured place."], "notes_on_the_results": {"notes": ["Relaxed LaCuOSe: space group P4/nmm, 8 atoms in the primitive cell, 17.84 Å³ per atom, 6.92 g/cm³", "Neighbours: La has 4 O at 2.37 Å and 4 Se at 3.31 Å [1 more Se at 4.14 Å]. Cu has 4 Se at 2.50 Å and 4 Cu at 2.86 Å [CuSe₄ tetrahedron]. O has 4 La at 2.37 Å. Se has 4 Cu at 2.50 Å and 4 La at 3.31 Å. The shortest La–Cu distance is 3.73 Å and La–La 3.78 Å.", "Formation energy: −2.250 eV per atom, from double hcp La (space group P6_3/mmc), fcc Cu (space group Fm-3m), O₂ molecules and trigonal Se (space group P3_121).", "Magnetism: no moments survive from a start with parallel spins.", "Band gap (r²SCAN+rVV10): 1.81 eV, direct, at Γ."]}, "run_times": {"this_calculation": ["r²SCAN+rVV10 single point, 2 runs (8 atoms): 8 s (64 k-points, spin-polarised) and 9 s (294 k-points) on 4 vCPUs (AMD EPYC).", "r²SCAN+rVV10 relaxation (8 atoms, 64 k-points, 6 steps): 10 s on 4 vCPUs (AMD EPYC).", "r²SCAN+rVV10 single point with band energies, 2 runs (8 atoms, 64 k-points): 5 s (bands at 3 k-points) and 8 s (bands at 63 k-points) on 4 vCPUs (AMD EPYC).", "Together these used 2.7 vCPU-minutes."]}}